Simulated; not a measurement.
{"formula": "TiCo2Cu", "space_group": "Fm-3m", "property": "magnetic ground state among collinear orders", "method": {"name": "r²SCAN", "program": "dft", "known_error": "On metals of V to Ni other than oxides and halides in our tests, it told rightly whether a magnet has a net moment or is an antiferromagnet in 82 of 96, made strong magnets' net moments 14% too large on average, and gave moments to 13 of 22 that have no magnetic order. Its competing phases and elements may have used any of our builds. Put on one zero, their energies agreed within 0.13 meV per atom in nine of ten, but about one magnetic run in fifty ended in another state."}, "notes": ["The moments are spins alone, and a site's is that within a sphere whose radius is about 0.4 of its atom's shortest bond.", "r²SCAN puts the magnetic metals Cr, Fe and Co too low in energy beside many of their compounds, so one that has been made can seem unstable, most of all where that element is among its competing phases.", "Plain r²SCAN's moments in the antiferromagnetic metals that we tested were about right where the measured ones are large, but 1 to 2 μB too high where those are about 2 μB or less. Plain r²SCAN also gives moments, small or large, to many metals that have no magnetic order."], "caution": "Some of these results are doubtful; see the notes after them.", "values": {"magnetic_order": "antiferromagnetic", "kind_of_order_is_decided_in_this_method": true, "net_moment_μB_per_formula_unit": 0.0, "site_moments_μB": {"Co": [1.45, -1.45]}, "list_of_orders": [{"order": "the ground state's order (spins opposed in 1/3 of the Co–Co pairs at 2.90 Å)", "energy_meV_per_magnetic_atom": -60}, {"order": "spins opposed in 3/4 of the Co–Ti pairs at 2.51 Å and half of the Co–Co pairs at 2.90 Å (0.3 μB on Ti)", "energy_meV_per_magnetic_atom": -31}, {"order": "spins opposed in 2/3 of the Co–Co pairs at 2.90 Å", "energy_meV_per_magnetic_atom": -5.3}, {"order": "Co opposed to Ti (spins opposed in all of the Co–Ti pairs at 2.51 Å and none of the Co–Co pairs at 2.90 Å) (0.6 μB on Ti)", "energy_meV_per_magnetic_atom": 0}]}, "structure": {"cell": {"a": 5.791}, "sites": [["Ti", "4a", 0, 0, 0], ["Co", "8c", 0.25, 0.25, 0.25], ["Cu", "4b", 0.5, 0.5, 0.5]], "relaxed_in": "r²SCAN", "starting_structure": "a calculated one from the Alexandria database"}, "ground_state": {"method": "r²SCAN", "program": "dft", "energy_above_hull_meV_per_atom": 118}, "notes_on_the_results": {"notes": ["By their coarse meshes of k-points, the list's energies can be several meV off.", "Another structure of this formula, one from Alexandria in space group P4/mmm, lies 33 meV per atom below the crystal.", "Spins are opposed in 1/3 of the Co–Co pairs at 2.90 Å and in 2/3 at 4.09 Å. The spins form alternating (100) layers, 2.9 Å apart.", "This is the lowest state found from nine collinear starts. The list's distances and energies, per Co, are from rougher runs with fewer k-points, on the structure relaxed from parallel spins. With the two compared states relaxed and with the full k-points, this state lies 66 meV per Co below the state that parallel spins led to. Some spins of a parallel start turned over by themselves, so there is no relaxed parallel state to compare with. The list leaves out further states, from +4.6 up.", "In its magnetic order, a distortion strains the crystal by up to 2.9%, which is averaged out in the structure that is given."]}}